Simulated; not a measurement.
{"formula": "Lu2FeTiO6", "space_group": "P-1", "property": "orbital make-up of the electronic states", "method": {"name": "r²SCAN+U (U = 2.5 eV on Fe and 1.4 eV on Ti), with Löwdin's projections of the states", "program": "our DFT code", "known_error": "In our tests on eleven compounds of Cr to Ni, VASP's U, which acts on other orbitals than our DFT code's, gave the d states 1 to 9 points more of the valence edge, in one made the lowest empty state another band's, and moved the d states' centre up by up to 0.4 eV and the anion's p down by up to 0.6 in the five where those were compared, while another choice of orbitals often changes a share by 10 to 60% of itself."}, "notes": ["Our DFT code projects the states on free atoms' orbitals, made orthogonal by Löwdin's method, and our own script averages over energy, so counts and shares are approximate.", "A shell's centre is the mean energy of the middle 80% of its filled states, over all its element's atoms, and its marks are the means around their 10% and 90% points. Its count includes its share of the bonds, so a formally empty shell has one too.", "What a shell has below the lowest energy that is counted, as in the 2s bands of N, O and F, is left out, so its count can be short.", "Energies are from the valence-band top, and states are counted down to −12 eV. A shell may have gaps between its marks, so its centre is a mean and needn't be a level. Weight in a distant band can pull a mark far out, and the centre too.", "The U lowers the filled states of the shell that it acts on and raises the empty ones, so these figures depend on its size.", "The shares of the highest filled and the lowest empty state are means over any states that are degenerate with them. Those within 0.3 eV can differ, since a flatter band nearby can outweigh that state.", "The rest of the states lies in shells that aren't named, such as most elements' outer s, or in no orbital, as between the atoms. Most metals' empty p shells aren't projected on, so their neighbours' counts and shares take in part of that weight.", "The d shell of Lu is wide enough to take in part of the neighbours' states, so its weight in the filled states can be too high.", "r²SCAN puts Lu's filled 4f levels too high, so their centre is too shallow.", "These states are calculated without spin–orbit coupling, which would split Lu 4f.", "The remaining notes are on the crystal's structure and ground state.", "In our tests on oxides, the gap in r²SCAN with a U missed measured ones by 0.5 eV on average, and was about as often too wide as too narrow.", "r²SCAN+U can choose the wrong magnetic order, or give one to a crystal that really has none."], "caution": "The crystal's structure or ground state is in some doubt; see the notes after the results.", "values": {"filled_shells": {"Lu 5d": {"electrons_per_atom": 1.2, "centre_eV": -4.59, "lower_mark_eV": -6.2, "upper_mark_eV": -2.7}, "Lu 4f": {"electrons_per_atom": 14.0, "centre_eV": -3.79, "lower_mark_eV": -4.2, "upper_mark_eV": -3.3}, "Fe 3d": {"electrons_per_atom": 6.2, "centre_eV": -3.41, "lower_mark_eV": -6.1, "upper_mark_eV": -0.3}, "Ti 3d": {"electrons_per_atom": 1.9, "centre_eV": -4.91, "lower_mark_eV": -6.2, "upper_mark_eV": -2.8}, "O 2p": {"electrons_per_atom": 5.0, "centre_eV": -3.98, "lower_mark_eV": -5.9, "upper_mark_eV": -2.2}}, "shares_within_0.3_eV_of_the_valence_band_top_percent": {"Fe 3d": 86, "O 2p": 10, "Ti 3d": 2, "Lu 5d": 1, "the rest": 1}, "shares_within_0.3_eV_of_the_conduction_band_bottom_percent": {"Ti 3d": 76, "O 2p": 11, "Lu 5d": 6, "Fe 3d": 3, "the rest": 4}, "shares_of_the_highest_filled_state_percent": {"Fe 3d": 83, "O 2p": 13, "Lu 5d": 1, "Ti 3d": 1, "the rest": 1}, "shares_of_the_lowest_empty_state_percent": {"Ti 3d": 75, "Lu 5d": 9, "O 2p": 8, "Fe 3d": 6, "the rest": 2}}, "structure": {"cell": {"a": 5.483, "b": 5.48, "c": 5.475, "alpha": 91.3, "beta": 119.12, "gamma": 119.12}, "sites": [["Lu", "2i", 0.4422, 0.7217, 0.1648], ["Fe", "1a", 0, 0, 0], ["Ti", "1g", 0, 0.5, 0.5], ["O", "2i", 0.0847, 0.3686, 0.229], ["O", "2i", 0.1423, 0.2912, 0.762], ["O", "2i", 0.4695, 0.8468, 0.7585]], "relaxed_in": "r²SCAN+U (U = 2.5 eV on Fe and 1.4 eV on Ti)", "starting_structure": "a calculated one from the Alexandria database"}, "ground_state": {"method": "r²SCAN+U", "program": "our DFT code", "energy_above_hull_meV_per_atom": 90, "magnetic_order": "antiferromagnetic"}, "notes_on_the_results": {"notes": ["The remaining notes are on the crystal's structure and ground state.", "The lowest calculated mixture of competing phases rests on the fitted energy of Fe, with which that metal's compounds are usually off by 0.1 eV for each of its atoms, and seldom by over 0.3. Alloys and other metal-rich compounds of Fe are left out in r²SCAN+U, and one of them might lower the mixture.", "The electrons with a U may settle in several states, and this is the lowest that a search found in this cell."]}, "run_times": {"this_property": ["Our DFT code, r²SCAN+U single point with density of states (20 atoms, 108 k-points, 1,008-point k-mesh for the density of states, spin-polarised): 8.0 min on 16 vCPUs (Intel Xeon)."]}}